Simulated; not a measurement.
{"formula": "Sr2CaPd2", "space_group": "Immm", "property": "relaxed structure and formation energy", "method": {"name": "r²SCAN", "program": "dft", "known_error": "On alloys and other crystals with few anions or none in our tests, it missed measured formation enthalpies by 0.05 eV per atom and volumes by 1.5% on average. Its competing phases and elements may have used any of our builds. Put on one zero, their energies agreed within 0.13 meV per atom in nine of ten, but about one magnetic run in fifty ended in another state."}, "notes": ["A learned potential took the relaxation's first steps, and DFT finished it. No distortion of lower symmetry was looked for, except any that an order of spins or orbitals brings, so the crystal may be unstable against one.", "The hull is built from a list of measured and predicted phases of these elements, in the same method. Most of those were relaxed by a learned potential and then loosely by DFT, which in a few left the potential's cell as it was.", "In our tests the cohesive energies of 22 transition metals missed by 0.4 eV per atom on average, and a compound carries its elements' errors in proportion.", "The states at the Fermi level are averaged over about 0.1 eV.", "The formation energy is relative to fcc Sr (ferromagnetic in r²SCAN, unlike the real metal; the moments lower that metal by about 8 meV per Sr atom), fcc Ca and fcc Pd (ferromagnetic in r²SCAN, unlike the real metal; the moments lower that metal by about 10 meV per Pd atom)."], "structure": {"cell": {"a": 4.292, "b": 6.839, "c": 10.003}, "sites": [["Sr", "4i", 0, 0, 0.3083], ["Ca", "2b", 0, 0.5, 0.5], ["Pd", "4g", 0, 0.2967, 0]], "relaxed_in": "r²SCAN", "before_relaxation": {"source": "a calculated one from the Alexandria database", "space_group": "Immm", "cell": {"a": 4.315, "b": 6.89, "c": 9.972}, "sites": [["Sr", "4i", 0, 0, 0.3072], ["Ca", "2b", 0, 0.5, 0.5], ["Pd", "4g", 0, 0.2945, 0]]}}, "values": {"formation_energy_eV_per_atom": -0.524, "energy_above_hull_meV_per_atom": 42, "cohesive_energy_eV_per_atom": 3.3, "band_gap_eV": 0.0, "states_at_fermi_level_per_eV_per_atom": 0.44, "unenhanced_sommerfeld_coefficient_mJ_per_K2_per_mol_of_atoms": 1.03, "density_g_per_cm3": 4.84, "volume_Å3_per_atom": 29.36, "magnetic_order": "none", "dimensions_of_bonding": 3, "is_polar": false, "nearest_neighbours_Å": {"Pd–Pd": 2.78, "Ca–Pd": 2.95, "Sr–Pd": 3.2}, "neighbours": {"Sr": "6 Pd (4 at 3.20 and 2 at 3.69 Å), 4 Ca (2 at 3.76 and 2 at 3.92 Å) and 1 Sr at 3.84 Å", "Ca": "4 Pd at 2.95 Å and 8 Sr (4 at 3.76 and 4 at 3.92 Å)", "Pd": "1 Pd at 2.78 Å, 2 Ca at 2.95 Å and 6 Sr (4 at 3.20 and 2 at 3.69 Å)"}, "lowest_mixture_of_other_formulas": [{"formula": "Sr3Pd2", "space_group": "R-3", "share_of_atoms": 0.667, "formation_energy_eV_per_atom": -0.538, "structure_is_by_analogy": true}, {"formula": "Ca3Pd2", "space_group": "R-3", "share_of_atoms": 0.333, "formation_energy_eV_per_atom": -0.621, "structure_is_from": "the Materials Project"}], "energy_above_that_mixture_meV_per_atom": 42}, "notes_on_the_results": {"notes": ["Another structure of this formula, one from OQMD in space group P4/mbm, lies 3 meV per atom below the crystal, which counts as a tie, and its volume is about 3% smaller.", "No lower state came from starting with parallel spins."]}, "run_times": {"relaxation_and_ground_state": ["The learned potential PET-MAD, first guess at the structure, which DFT may not use (5 atoms): 13 s on 4 vCPUs (AMD EPYC).", "r²SCAN single point, 5 runs (5 atoms): from 7 s (256 k-points, light settings) to 14 s (256 k-points, spin-polarised, light settings) on 4 vCPUs (AMD EPYC), summing to 50 s.", "r²SCAN relaxation (5 atoms, 288 k-points, 5 steps): 19 s on 4 vCPUs (AMD EPYC).", "r²SCAN single point with band energies (5 atoms, 288 k-points, bands at 244 k-points): 24 s on 4 vCPUs (AMD EPYC).", "Together these used 7.1 vCPU-minutes."]}}